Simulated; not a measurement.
{"formula": "CsTiBr3", "space_group": "C2/m", "property": "electronic permittivity and Born charges", "method": {"name": "HSE06 perturbation theory, with the ions held, on the structure from r²SCAN+U+rVV10 (U = 1.4 eV on Ti), in its magnetic order and averaged over that order's domains", "program": "dft", "known_error": "In our tests of HSE06 on 15 magnetic insulators, beside four in which it gave no value or didn't finish, the electronic permittivity was typically 6% from the measured one, and no crystal's mean error was much over 10%, except in two compounds of Eu, whose values were 20 and 51% too high."}, "notes": ["The indices and the reflectance, at normal incidence, hold well below the gap and above the vibrations, and the polarisability is by Clausius and Mossotti's relation. A single permittivity is a mean over directions, and the single index and the reflectance follow from the mean electronic permittivity. The principal indices are listed lowest first, and the birefringence is their spread.", "Tensors have x along a and y in the plane of a and b, and a Born tensor is that of the atom at its site's listed position, with a row for each direction of the field. An element's sites are numbered in the structure's order.", "The structure's stability wasn't tested in HSE06.", "The remaining notes are on the crystal's structure and ground state.", "The crystal's structure is within 0.1 Å of space group P6_3/mmc.", "In our tests on five chlorides and bromides, the gap in r²SCAN with a U was up to 1.5 eV too narrow.", "r²SCAN+U+rVV10 can choose the wrong magnetic order, or give one to a crystal that really has none.", "With a U, an order of the d orbitals can distort a crystal far more than it really does."], "caution": "The crystal's structure or ground state is in some doubt; see the notes after the results.", "values": {"electronic_permittivity": 3.33, "refractive_index": 1.82, "principal_refractive_indices": [1.771, 1.776, 1.919], "birefringence": 0.149, "reflectance_below_the_gap": 0.085, "electronic_polarisability_Å3_per_formula_unit": 16.8, "electronic_permittivity_tensor": [[3.14, 0, -0.01], [0, 3.16, 0], [-0.01, 0, 3.68]], "born_charges_e": [{"site": "Cs", "mean": 1.42, "tensor": [[1.47, 0, 0.01], [0, 1.48, 0], [0.01, 0, 1.31]]}, {"site": "Ti1", "mean": 2.04, "tensor": [[1.4, 0, -0.06], [0, 1.36, 0], [-0.01, 0, 3.37]]}, {"site": "Ti2", "mean": 1.44, "tensor": [[1.51, 0, -0.09], [0, 1.6, 0], [-0.22, 0, 1.22]]}, {"site": "Br1", "mean": -1.05, "tensor": [[-1.26, 0, -0.03], [0, -0.67, 0], [0.01, 0, -1.22]]}, {"site": "Br2", "mean": -1.06, "tensor": [[-0.83, -0.25, 0.05], [-0.23, -1.14, 0.05], [0.05, 0.07, -1.19]]}]}, "structure": {"cell": {"a": 13.143, "b": 7.563, "c": 6.491, "beta": 90.43}, "sites": [["Cs", "4i", 0.3331, 0, 0.2499], ["Ti", "2a", 0, 0, 0], ["Ti", "2c", 0, 0, 0.5], ["Br", "4i", 0.165, 0, 0.7528], ["Br", "8j", 0.0818, 0.2482, 0.2539]], "relaxed_in": "r²SCAN+U+rVV10 (U = 1.4 eV on Ti)", "starting_structure": "a measured one from the Crystallography Open Database"}, "ground_state": {"method": "r²SCAN+U+rVV10", "program": "dft", "energy_above_hull_meV_per_atom": 0, "magnetic_order": "antiferromagnetic", "kind_of_order_is_decided_in_this_method": false}, "notes_on_the_results": {"notes": ["The remaining notes are on the crystal's structure and ground state.", "The crystal's relaxation began in space group P6_3/mmc with 10 atoms in the primitive cell, and didn't keep that symmetry.", "The magnetic order is undecided, since the lowest states are too close to rank with confidence.", "The gap depends on the order: in r²SCAN+U+rVV10 and on the same k-points, another state, with a net moment of 2.0 μB per formula unit, has a gap that is 0.12 eV narrower."]}, "run_times": {"this_property": ["HSE06 single point (20 atoms, 8 k-points, spin-polarised): 25 min on 16 vCPUs (Intel Xeon).", "HSE06 DFPT permittivity and Born charges with their ground state, with its SCF unconverged (20 atoms, 8 k-points, spin-polarised): 92 s on 32 vCPUs (Intel Xeon).", "HSE06 DFPT permittivity and Born charges with their ground state (20 atoms, 8 k-points, spin-polarised): 66 min on 32 vCPUs (Intel Xeon).", "Together these used 43 vCPU-hours."]}}